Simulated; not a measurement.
{"formula": "Ba2GeP2", "space_group": "P2_1/c", "property": "Seebeck coefficient against doping and temperature", "of": {"carriers": "electrons"}, "method": {"name": "Boltzmann equation at a constant relaxation time, on r²SCAN's bands with spin–orbit coupling and without rVV10", "program": "The DFT code and BoltzTraP2 26.3.1", "known_error": "In our tests on 18 doped crystals with gaps under 1 eV in r²SCAN, it missed 76 measured coefficients by 24 μV/K in the median, and nine in ten by under 100. Our checks add no k-points between the lines that a note describes, so a value can occasionally be off by several times what they show, above all where many bands cross near an edge, as in a supercell."}, "notes": ["The undoped values hang on the gap, and the coefficient above all on the assumption that electrons and holes have the same relaxation time. At 300 K they hold only for a perfect crystal, since a real one's defects can outnumber so few carriers.", "Each mass is that of one parabolic band with as many electrons and the same conductivity or Seebeck coefficient. Those are of the electrons alone, and count the undoped crystal's own among them.", "The values without an axis are for grains of all orientations side by side. In so low a symmetry the axes are the conductivity's principal ones, which are found anew at each doping and temperature.", "While one sign of carrier conducts, the coefficient depends on how the relaxation time changes with energy, and not on its length. The second set of values has scattering in proportion to the density of states, which in doped crystals missed measurements by more, nearly always falling short, and sometimes had the wrong sign.", "The highest power factor is sought among the dopings of 10¹⁷ to 10²¹ per cm³ that give the coefficient the carriers' own sign, and leave the Fermi level within 0.5 eV of the gap.", "Doping only moves the Fermi level in the static crystal's bands, which is crude at 10²¹ per cm³. Phonon drag and polarons are left out, and whether the crystal can be so doped or so heated isn't calculated."], "caution": "Some of these results are doubtful; see the notes after them.", "structure": {"cell": {"a": 8.561, "b": 9.536, "c": 7.493, "beta": 105.97}, "sites": [["Ba", "4e", 0.0077, 0.1427, 0.2611], ["Ba", "4e", 0.4805, 0.6628, 0.0993], ["Ge", "4e", 0.357, 0.0296, 0.9737], ["P", "4e", 0.2369, 0.5988, 0.6582], ["P", "4e", 0.2446, 0.096, 0.6726]], "relaxed_in": "r²SCAN+rVV10", "starting_structure": "a calculated one from the Materials Project"}, "values": {"net_doping_per_cm3": [1e+18, 1e+19, 1e+20, 1e+21], "seebeck_coefficient_microvolt_per_K": {"300 K": [-518, -323, -151, -35], "600 K": [-592, -415, -224, -62], "900 K": [-279, -413, -264, -84]}, "seebeck_coefficient_with_scattering_by_density_of_states_microvolt_per_K": {"300 K": [-443, -250, -96, -22], "600 K": [-537, -355, -172, -35], "900 K": [-332, -380, -218, -49]}, "seebeck_coefficient_by_axis_microvolt_per_K": {"best conducting": {"300 K": [-525, -330, -154, -37], "600 K": [-599, -416, -222, -61], "900 K": [-327, -421, -262, -81]}, "second": {"300 K": [-515, -321, -152, -33], "600 K": [-610, -421, -230, -63], "900 K": [-460, -447, -271, -86]}, "third": {"300 K": [-487, -293, -125, -30], "600 K": [-474, -387, -200, -64], "900 K": [215, -224, -249, -99]}}, "conductivity_over_relaxation_time_1e18_per_ohm_m_s": {"300 K": [0.048, 0.48, 4.5, 32], "600 K": [0.043, 0.42, 4.0, 30], "900 K": [0.18, 0.41, 3.6, 28]}, "conductivity_over_relaxation_time_by_axis_1e18_per_ohm_m_s": {"best conducting": {"300 K": [0.079, 0.79, 7.8, 54], "600 K": [0.074, 0.71, 6.9, 51], "900 K": [0.29, 0.7, 6.0, 46]}, "second": {"300 K": [0.05, 0.49, 4.6, 37], "600 K": [0.045, 0.44, 4.3, 35], "900 K": [0.16, 0.44, 3.9, 31]}, "third": {"300 K": [0.015, 0.14, 1.1, 5.5], "600 K": [0.011, 0.099, 0.89, 5.4], "900 K": [0.088, 0.11, 0.74, 5.2]}}, "undoped_seebeck_coefficient_microvolt_per_K": {"300 K": -431, "600 K": -278, "900 K": -224}, "undoped_seebeck_coefficient_with_scattering_by_density_of_states_microvolt_per_K": {"300 K": -492, "600 K": -358, "900 K": -300}, "undoped_seebeck_coefficient_by_axis_microvolt_per_K": {"best conducting": {"300 K": -767, "600 K": -402, "900 K": -281}, "second": {"300 K": -925, "600 K": -582, "900 K": -444}, "third": {"300 K": 674, "600 K": 400, "900 K": 274}}, "undoped_conductivity_over_relaxation_time_1e18_per_ohm_m_s": {"300 K": 4.4e-06, "600 K": 0.01, "900 K": 0.17}, "undoped_conductivity_over_relaxation_time_by_axis_1e18_per_ohm_m_s": {"best conducting": {"300 K": 6.1e-06, "600 K": 0.015, "900 K": 0.26}, "second": {"300 K": 3.6e-06, "600 K": 0.0083, "900 K": 0.14}, "third": {"300 K": 3.5e-06, "600 K": 0.0066, "900 K": 0.094}}, "undoped_carriers_of_each_sign_per_cm3": {"300 K": 61000000000000.0, "600 K": 1.7e+17, "900 K": 3.3e+18}, "fermi_level_above_the_conduction_band_bottom_eV": {"300 K": [-0.09, -0.02, 0.06, 0.25], "600 K": [-0.24, -0.12, 0.01, 0.24], "900 K": [-0.31, -0.22, -0.04, 0.23]}, "conductivity_mass_in_electron_masses": {"300 K": [0.59, 0.59, 0.63, 0.88], "600 K": [0.67, 0.68, 0.7, 0.93], "900 K": [0.77, 0.77, 0.79, 1.0]}, "seebeck_mass_in_electron_masses": {"300 K": [1.2, 1.2, 1.3, 1.2], "600 K": [1.3, 1.3, 1.3, 1.1], "900 K": [1.2, 1.2, 1.2, 0.98]}, "highest_power_factor_over_relaxation_time_1e10_W_per_m_K2_s": {"300 K": 10, "600 K": 22, "900 K": 31}, "doping_at_that_power_factor_per_cm3": {"300 K": 1e+20, "600 K": 2e+20, "900 K": 3e+20}, "seebeck_coefficient_at_that_power_factor_microvolt_per_K": {"300 K": -134, "600 K": -164, "900 K": -174}, "gap_of_these_bands_eV": 0.68}, "ground_state": {"method": "r²SCAN+rVV10", "program": "dft", "energy_above_hull_meV_per_atom": 0, "magnetic_order": "none"}, "notes_on_the_results": {"notes": ["The undoped crystal's own electrons and holes change the coefficient by 10 μV/K or more up to 10¹⁸ per cm³ at 600 K and up to 10¹⁹ at 900 K, and the second set's often at heavier doping and lower temperature too. Those values hang on the gap, and on giving electrons and holes the same relaxation time. r²SCAN usually makes a gap too narrow. HSE06 gives these bands a gap of 0.94 eV.", "The bands have a gap of 0.68 eV, against a gap of 0.68 eV without spin–orbit coupling.", "Within 0.3 eV of their bottom, the conduction bands have minima at a point near k = (0.19, 0, −0.37) (2 valleys). Here k is in the reciprocal axes of the conventional cell. Valleys with a barrier of under 15 meV between them count as one. Where two bands cross, the interpolation can make the crossing look like a valley.", "The sums count the calculated bands' states within 1.2 eV of the band edges, with BoltzTraP2's limit on the Fermi function's argument (fd._FD_XMAX) set to 60. For the second set, our script finds the mean squared velocity at each energy in bins of 0.005 meV, on up to eight randomly shifted k-meshes.", "BoltzTraP2 interpolated the bands from 930 k-points that symmetry leaves distinct, and misses further points near the edges by about 2 meV. The crystal's lattice planes lie up to 9.5 Å apart, so each k-point near a band edge was put on a line of 12 across the zone, at right angles to those planes. As a check, the sums were repeated with lines of half as many, and with a Fourier series that is smoother from one line to the next, each time with other random shifts. That changes the given tables of Seebeck coefficients and conductivities by 5% or less, with a coefficient's size taken as at least 86 μV/K and at most 500.", "The remaining notes are on the crystal's structure and ground state.", "At its size, the gap in r²SCAN+rVV10 is typically 20 to 40% too narrow, by our tests, and can be under half the real one."]}, "run_times": {"this_property": ["r²SCAN single point (20 atoms, 20 k-points): 18 s on 4 vCPUs (AMD EPYC).", "r²SCAN single point (20 atoms, 72 k-points): 11 s on 16 vCPUs (AMD EPYC).", "r²SCAN single point with band energies, 4 runs (20 atoms, 40 k-points): from 14 s (bands at 48 k-points) to 28 s (bands at 103 k-points) on 16 vCPUs (AMD EPYC), summing to 83 s.", "r²SCAN+SOC single point with band energies, 5 runs (20 atoms, 36 k-points): from 26 s (bands at 5 k-points) to 2.7 min (bands at 170 k-points) on 16 vCPUs (AMD EPYC), summing to 7.7 min.", "r²SCAN+SOC single point with band energies, 3 runs (20 atoms, 36 k-points): from 2.2 min to 3.1 min (both of those: bands at 174 k-points) on 16 vCPUs (Intel Xeon), summing to 7.8 min.", "BoltzTraP2, band interpolation and Boltzmann transport, 3 runs (20 atoms, 15 bands): from 17 s to 33 s (both of those: 930 irreducible k-points) on 4 vCPUs (Intel Xeon), summing to 80 s.", "BoltzTraP2, band interpolation and search for valleys (20 atoms, 15 bands, 413 irreducible k-points): 7 s on 4 vCPUs (Intel Xeon).", "Together these used 4.7 vCPU-hours."]}}